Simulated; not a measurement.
{"formula": "Bi4Ti3O12", "space_group": "Cc", "property": "Bader charges", "method": {"name": "r²SCAN, with Bader's analysis of the density", "program": "our DFT code", "known_error": "In our tests on over 100 crystals, our DFT code's and VASP's mean charges of an element differed by 0.01 e in the median, and by about 0.3 e at most, in perchlorates, where our DFT code's match a calculation with all the electrons."}, "notes": ["Sites are numbered by element in the order of the structure's list, and are given only where an element's atoms differ by 0.05 e or more.", "A Bader charge is not an oxidation state: in a salt it's usually smaller, and in an alloy it also counts how the atoms share the space.", "Our own script averages the atoms' charges, and gives any maximum of the density on a bond between two like atoms of a non-metal or metalloid to those atoms.", "The values leave out spin–orbit coupling.", "The remaining notes are on the crystal's structure and ground state.", "With spin–orbit coupling a gap in r²SCAN is usually too narrow, so it needn't be nearer the real one than the gap without."], "caution": "The crystal's structure or ground state is in some doubt; see the notes after the results.", "structure": {"cell": {"a": 33.182, "b": 5.397, "c": 5.457, "beta": 90.08}, "sites": [["Bi", "4a", 0, 0.2411, 0], ["Bi", "4a", 0.0768, 0.2506, 0.4926], ["Bi", "4a", 0.2231, 0.2552, 0.474], ["Bi", "4a", 0.3564, 0.2501, 0.4682], ["Ti", "4a", 0.161, 0.2487, 0.9239], ["Ti", "4a", 0.2917, 0.2468, 0.9266], ["Ti", "4a", 0.4182, 0.2478, 0.921], ["O", "4a", 0.0394, 0.4969, 0.2196], ["O", "4a", 0.0395, 0.0021, 0.7149], ["O", "4a", 0.1088, 0.2155, 0.9177], ["O", "4a", 0.1687, 0.4665, 0.6263], ["O", "4a", 0.1787, 0.0148, 0.1738], ["O", "4a", 0.234, 0.3142, 0.879], ["O", "4a", 0.2844, 0.0405, 0.6053], ["O", "4a", 0.3014, 0.4702, 0.1718], ["O", "4a", 0.3503, 0.1766, 0.8757], ["O", "4a", 0.4014, 0.4706, 0.1771], ["O", "4a", 0.4148, 0.0499, 0.6033], ["O", "4a", 0.471, 0.301, 0.9094]], "relaxed_in": "r²SCAN", "starting_structure": "a calculated one from the Materials Project"}, "values": {"mean_charges_e": {"Bi": 2.0, "Ti": 2.31, "O": -1.24}, "charges_of_unlike_sites_e": {"O1": -1.24, "O2": -1.22, "O3": -1.16, "O4": -1.26, "O5": -1.27, "O6": -1.28, "O7": -1.25, "O8": -1.24, "O9": -1.29, "O10": -1.27, "O11": -1.25, "O12": -1.18}, "mean_basin_volumes_Å3": {"Bi": 17.6, "Ti": 7.1, "O": 12.7}}, "ground_state": {"method": "r²SCAN", "program": "our DFT code", "energy_above_hull_meV_per_atom": 0, "magnetic_order": "none"}, "notes_on_the_results": {"notes": ["The remaining notes are on the crystal's structure and ground state.", "The ground state's band edges weren't searched for again with spin–orbit coupling, so its gap with that may be too wide.", "Without spin–orbit coupling, a wide gap in r²SCAN of an oxide of Bi is typically within about 10% of the measured edge of absorption."]}, "run_times": {"this_property": ["Our DFT code, r²SCAN single point with Bader charges (38 atoms, 100 k-points): 40 s on 16 vCPUs (AMD EPYC)."]}}